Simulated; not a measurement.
{"formula": "Au2HfTe3", "space_group": "C2/m", "property": "refractive index and optical absorption", "method": {"name": "r²SCAN+rVV10 by independent particles, moved to HSE06's gap, without excitons, local fields, phonons or spin–orbit coupling", "program": "dft", "known_error": "In our tests on 54 crystals with direct gaps over 1.2 eV, it missed the refractive index measured below the gap by 3% on average, while Abbe numbers were about a quarter too high, and absorption near the edge was often only half the measured."}, "notes": ["If p, d or f levels of Au and Te form a band edge, spin–orbit coupling mixes them, which can brighten a weak or forbidden transition, though not one that parity forbids, and can shrink the spread between polarisations.", "Coordinates of k are in the reciprocal axes of the conventional cell.", "The remaining notes are on the crystal's structure and ground state.", "Without spin–orbit coupling, a narrow gap in r²SCAN+rVV10 of a compound of Sb, Te, Hg or Tl can be too wide as well as too narrow."], "structure": {"cell": {"a": 20.597, "b": 4.187, "c": 7.5, "beta": 96.11}, "sites": [["Au", "4i", 0.0498, 0, 0.1507], ["Au", "4i", 0.2962, 0, 0.5438], ["Hf", "4i", 0.3537, 0, 0.9352], ["Te", "4i", 0.0938, 0, 0.8218], ["Te", "4i", 0.2457, 0, 0.1924], ["Te", "4i", 0.4248, 0, 0.6236]], "relaxed_in": "r²SCAN+rVV10", "starting_structure": "a guess, made by putting other elements into another crystal's structure, and relaxing or resizing it with learned potentials"}, "values": {"refractive_index_at_long_wavelengths": 3.8, "electronic_permittivity": 14.5, "refractive_index_at_589_nm": 4.16, "refractive_index_at_589_nm_by_polarisation": {"along b": 3.99, "perpendicular to the bc plane": 4.06, "along c": 4.42}, "birefringence_at_long_wavelengths": 0.295, "birefringence_at_589_nm": 0.432, "abbe_number": null, "onset_of_direct_absorption_at_1_per_μm_eV": 1.11, "onset_above_band_gap_eV": 0.3, "onset_of_direct_absorption_at_10_per_μm_eV": 1.55, "direct_absorption_at_589_nm_per_μm": 31, "efficiency_of_an_ideal_solar_cell_0.5_μm_thick_by_direct_absorption_percent": 22.5}, "ground_state": {"method": "r²SCAN+rVV10", "program": "dft", "energy_above_hull_meV_per_atom": 45, "magnetic_order": "none"}, "notes_on_the_results": {"notes": ["Every transition is moved up by 0.39 eV, which makes the least direct gap 0.82 eV, as in HSE06. That is also its band gap, to within 0.02 eV.", "The transition across r²SCAN+rVV10's least direct gap, at the zone-boundary point k = (1, 0, 0), is weak: its Kane energy 2|p|²/m is 0.17 eV, as a mean over polarisations. The first transition at that point whose mean Kane energy is 1 eV or more lies 0.42 eV higher.", "Some polarisation reaches 1 per μm at 0.86 eV, and at 1.26 eV all of them do, a spread of 0.41 eV. The first polarisation lies along b and the last at 34° from c, 90° apart. In between, the strongest absorption falls back to 0.84 per μm, at 1.06 eV.", "Up to 8 eV, the mean ε₂, smoothed by 0.1 eV, has peaks of 14 at 2.3 eV and 14 at 3.3 eV.", "Light of 589 nm lies above the direct gap, so the index there is the real part of a complex one, which we haven't tested and which can change fast with the wavelength. The mean index doesn't rise from 656 nm to 486, where it is 4.35 and 3.66, so it has no Abbe number.", "Sunlight (AM1.5G) offers 53.8 mA/cm² above the band gap of 0.81 eV, of which a film 500 nm thick on a mirror, with no reflection at its front, absorbs 46.7. With only the radiative loss of a perfect absorber with that gap, a film's efficiency would be 22.5%.", "Spin–orbit coupling, which is left out, narrows the band gap by 0.10 eV, but hardly changes the least direct one.", "The onsets share the error of HSE06's gap. In our tests on 27 semiconductors to which it gave under 1 eV, HSE06 missed the measured gap by 0.2 eV on average."]}, "run_times": {"this_property": ["HSE06 single point with band energies, 2 runs (12 atoms, 64 k-points): 39 s (bands at 1 k-point) and 54 s (bands at 7 k-points) on 16 vCPUs (AMD EPYC).", "r²SCAN+rVV10 single point with independent-particle optics (12 atoms, 135 k-points, 180 bands, k·p interpolation between the k-points): 45 s on 16 vCPUs (AMD EPYC).", "r²SCAN+rVV10 single point with independent-particle optics (12 atoms, 135 k-points, 1 k-point for the optics, 26 empty bands): 21 s on 16 vCPUs (AMD EPYC).", "Together these used 42 vCPU-minutes."]}}